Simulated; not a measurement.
{"subject": "Diffusion of one Ta adatom on Ni(100)", "series": ["Adatoms on Ni(100), in which the adatom changes", "Ta adatoms on metals' fcc (100) faces, in which the substrate's metal changes"], "substrate": "The cell has Ni₈₀ and one adatom, in 10.05 × 10.05 Å at 90°, and is 23.0 Å high. It was cut from the fcc crystal (a = 3.554 Å in RPBE), with close-packed rows along x, and its lowest 32 atoms are held. In RPBE the slab's moments of over 0.3 μB are all parallel. The clean slab was relaxed in each semilocal method, also from one random shake, which found nothing lower by over 0.02 eV. No other reconstruction was tried, whatever the real face does.", "method": {"RPBE": "Plane-wave PAW in the DFT code, with a cutoff of 420 eV (the middle of a smooth one), 3 × 3 k-points centred on Γ, Gaussian smearing of 0.15 eV extrapolated to zero, and a dipole correction. Spin is collinear, with a free moment. Each site and saddle is converged to 0.03 eV/Å on DFT's own forces, and each saddle's DFT curvature along its path is negative or nearly zero, unless a doubt says otherwise. Forces had an SCF tolerance of 1e-6 eV an atom, which is looser than the default. Each energy had the default, and the program's search for lower electronic states. In a magnetic slab that search keeps the order of the slab's moments.", "r²SCAN+rVV10": "Converged in the same way at its own lattice constant (-2.5%), with a cutoff of 510 eV. Its points began at RPBE's, and it had no search of its own for other sites or paths.", "search": "The learned potential PET-OMat-S v1.0.0, corrected to this case's 19 RPBE points, proposed the structures. From 5 unlike places it found 1 site and traced 1 path between sites, and 2 exchanges with one surface atom, of which DFT followed the lowest if it came within about 0.6 eV of the hops. Every energy here is DFT's, but which sites a saddle joins, and the stability of each point in other directions, rest on that corrected potential.", "left_out": "The energies have no zero-point or thermal part, and no spin–orbit coupling. The cell is neutral, and the surface has no defects but those named."}, "known_errors": ["Against 87 measured barriers on flat faces, mostly of metals, r²SCAN+rVV10's median error is 26% (0.08 eV), more often too high than too low, which misses our mark of 20%. Between cases that share an adatom or a substrate and differ by over 0.1 eV, it has the right order in 169 of 186 pairs, with a mean error of 47% of the mean difference. The measurements have errors too, and those of different laboratories sometimes differ severalfold. On the 67 that all three have, the median errors are 25% in r²SCAN+rVV10, 26% in PBEsol and 19% in RPBE.", "Against 26 measured adsorption energies of metal atoms, nearly all on metals, r²SCAN+rVV10's median error is 26% (0.53 eV; always guessing the measured median gives 15%), and it binds too strongly in 21. That misses our mark of 10%.", "A harder search from other starts, begun on another potential, was made for 24 random cases of this sort. It changed none of 31 barriers by over 0.03 eV, and 2 more had a value in only one of the searches. Rearranged structures are only met by chance, and it met one over 0.1 eV below the usual search's lowest in 1 of those cases. In one its lowest site was 1.6 eV (20%) higher.", "In 15 random cases on flat metals, two more layers with a finer k-mesh and more vacuum changed barriers by a mean of 0.01 eV (2% of their mean size) and at most 0.03 eV, and adsorption energies by a mean of 0.04 eV (1% or less of their mean size) and at most 0.14 eV. In 1 case the larger cell gave no barrier. In one more the two cells' lowest sites were unlike structures, 2.8 eV apart.", "In 11 random cases on flat metals, a wider cell changed barriers by a mean of 0.01 eV (3% of their mean size) and at most 0.07 eV, and adsorption energies by a mean of 0.04 eV (1% of their mean size) and at most 0.11 eV. In one more the two cells' lowest sites were unlike structures, 1.1 eV apart."], "meanings": "An adsorption energy is from the clean slab and the free atom, and is negative where the atom binds. A barrier for hopping is the highest saddle on the lowest route that was found from the adatom's lowest site to a copy of it, less that site's energy. A structure counts as rearranged, and not as a site, if an atom of the slab has left its place, or if the adatom lies over 2 Å below where it would touch the slab from above (by covalent radii). In an exchange the adatom takes a surface atom's place, and that atom becomes the adatom. Its barrier also counts from the lowest site.", "energies_eV": {"barrier for hopping, in the easiest direction": {"RPBE": 1.072, "r²SCAN+rVV10": 1.049}, "barrier for exchange with a surface atom": {"RPBE": 0.869, "r²SCAN+rVV10": 1.12}, "adsorption energy": {"RPBE": -6.539, "r²SCAN+rVV10": -7.228}, "energy after an exchange, from the adatom's lowest site": {"RPBE": -1.067}}, "rates_per_second": {"about": "At 25, 100, 250 and 400 °C, for crossing one copy of that saddle from the site that its barrier counts from, by transition-state theory with no tunnelling or recrossing. Every method takes RPBE's prefactors, which treat the adatom alone, on a held slab, as a quantum harmonic oscillator. The prefactors haven't been checked against measurements, and an error of 0.1 eV in a barrier changes a rate 49-fold at 25 °C and 5.6-fold at 400 °C.", "hopping, in the easiest direction": {"prefactor": "2.4e12, 2.3e12, 2.3e12, 2.3e12 (from vibrations of 3.1, 3.1 and 4.5 THz at the site, and 3.8 and 4.8 THz across the saddle)", "RPBE": "1.8e-6, 7.8e-3, 1.1e2, 2.2e4", "r²SCAN+rVV10": "4.4e-6, 1.6e-2, 1.8e2, 3.3e4"}, "exchange with a surface atom": {"prefactor": "2.4e12, 2.3e12, 2.3e12, 2.3e12 (assumed to be that for hopping in the easiest direction, so these rates may be tenfold off or more)", "RPBE": "4.8e-3, 4.3e0, 1.0e4, 7.3e5", "r²SCAN+rVV10": "2.7e-7, 1.8e-3, 3.8e1, 9.7e3"}}, "routes_in_RPBE": {"barrier for hopping, in the easiest direction": "Routes of this height span the whole plane. On the corrected potential one of them has 1 move, of 2.5 Å, and advances by (0.0, -2.5) Å.", "barrier for exchange with a surface atom": "On the corrected potential the Ni atom that is pushed out ends 3.6 Å from where the adatom was."}, "sites_and_saddles_in_RPBE": {"lowest site": {"place": "a fourfold hollow", "nearest_neighbours_A": "4 Ni at 2.33", "height_over_the_clean_slab's_outermost_atom_A": 1.53, "most_displaced_atom_of_the_slab": "Ni, by 0.10 Å", "adatom's_Bader_charge_e": 0.83, "adatom's_Hirshfeld_moment_muB_along_the_top_layer's": -0.26, "change_in_the_work_function_eV": -0.74, "atoms_around_the_adatom_A": "Ta 0.00 0.00 0.00; Ni 1.29 1.29 -1.45; Ni -1.29 1.29 -1.45; Ni 1.29 -1.29 -1.45; Ni -1.29 -1.29 -1.45; Ni 0.00 0.00 -3.22; Ni 0.00 2.52 -3.25; Ni 2.52 0.00 -3.25; Ni 0.00 -2.52 -3.25; Ni -2.52 0.00 -3.25"}, "saddle of the hop": {"energy_over_the_lowest_site_eV": 1.072, "place": "a bridge", "nearest_neighbours_A": "2 Ni at 2.19", "height_over_the_clean_slab's_outermost_atom_A": 1.48, "most_displaced_atom_of_the_slab": "Ni, by 0.26 Å", "adatom's_Bader_charge_e": 0.82, "adatom's_Hirshfeld_moment_muB_along_the_top_layer's": -0.38, "change_in_the_work_function_eV": -0.65, "adatom's_rough_share_of_the_motion_along_the_path": 0.91, "atoms_around_the_adatom_A": "Ta 0.00 0.00 0.00; Ni 1.48 0.00 -1.60; Ni -1.49 0.00 -1.60; Ni 1.23 2.42 -1.37; Ni 1.24 -2.42 -1.37; Ni -1.24 -2.42 -1.37; Ni -1.24 2.42 -1.37; Ni 0.00 1.27 -3.20; Ni 0.00 -1.27 -3.20; Ni 3.83 0.00 -1.52; Ni -3.83 0.00 -1.52"}, "saddle of the exchange": {"energy_over_the_lowest_site_eV": 0.869, "nearest_neighbours_A": "1 Ni at 2.28, 2 Ni at 2.29, 1 Ni at 2.47, 1 Ni at 2.61", "height_over_the_clean_slab's_outermost_atom_A": 0.96, "most_displaced_atom_of_the_slab": "Ni, by 1.25 Å, with its neighbours 2 Ni at 2.25, 1 Ta at 2.28 Å", "adatom's_Bader_charge_e": 0.94, "adatom's_Hirshfeld_moment_muB_along_the_top_layer's": -0.28, "change_in_the_work_function_eV": -0.28, "adatom's_rough_share_of_the_motion_along_the_path": 0.33, "atoms_around_the_adatom_A": "Ta 0.00 0.00 0.00; Ni -1.60 -1.60 -0.25; Ni 1.83 -1.00 -0.94; Ni -1.00 1.83 -0.94; Ni 1.63 1.63 -0.89; Ni 0.34 0.34 -2.56; Ni 0.37 -2.12 -2.60; Ni -2.12 0.37 -2.60; Ni -0.78 -3.57 -0.96; Ni -3.57 -0.78 -0.96; Ni 1.67 -3.43 -0.98; Ni -3.43 1.67 -0.98; Ni 2.89 0.39 -2.71; Ni 0.39 2.89 -2.71; Ni -2.12 -2.12 -2.64"}, "end of the exchange": {"energy_over_the_lowest_site_eV": -1.067, "nearest_neighbours_A": "1 Ni at 2.45, 2 Ni at 2.52, 4 Ni at 2.58, 2 Ni at 2.60", "height_over_the_clean_slab's_outermost_atom_A": 0.17, "most_displaced_atom_of_the_slab": "Ni, by 2.53 Å, with its neighbours 1 Ni at 2.39, 1 Ni at 2.43, 1 Ni at 2.44, 1 Ta at 2.45 Å", "place": "in the place of the atom that it pushed out", "adatom's_Bader_charge_e": 1.17, "adatom's_Hirshfeld_moment_muB_along_the_top_layer's": -0.28, "change_in_the_work_function_eV": -0.26, "atoms_around_the_adatom_A": "Ta 0.00 0.00 0.00; Ni -1.36 -1.35 1.53; Ni -0.01 2.51 -0.17; Ni 2.51 -0.01 -0.17; Ni -0.03 -2.57 -0.11; Ni -2.57 -0.03 -0.12; Ni 1.23 -1.27 -1.88; Ni -1.27 1.23 -1.88; Ni -1.27 -1.27 -1.88; Ni 1.25 1.25 -1.91; Ni 2.47 2.48 -0.16; Ni 2.47 -2.51 -0.16; Ni -2.51 2.47 -0.16; Ni -2.55 -2.55 -0.16; Ni -0.02 -0.02 -3.67"}}, "clean_surface": {"work_function_eV": {"RPBE": 4.72, "r²SCAN+rVV10": 5.06}, "top_layer's_d_band_centre_from_the_Fermi_level_eV": {"RPBE": {"Ni": -1.35}}, "largest_Hirshfeld_moment_of_an_atom_muB": {"RPBE": 0.75, "r²SCAN+rVV10": 0.79}}, "free_atom": {"moment_muB": {"RPBE": 3.0, "r²SCAN+rVV10": 3.0}}, "run_times": ["r²SCAN+rVV10 relaxation of a bulk metal in the DFT code (1 atoms): 9 s on 8 vCPUs (AMD EPYC).", "r²SCAN+rVV10 relaxation of a clean slab (80 atoms): 512 s on 16 vCPUs (AMD EPYC).", "RPBE relaxation of a bulk metal in the DFT code (1 atoms): 8 s on 8 vCPUs (AMD EPYC).", "RPBE relaxation of a clean slab, 2 runs (80 atoms): 27 to 224 s each on 16 vCPUs (AMD EPYC).", "search for sites and paths on the learned potential PET-OMat-S v1.0.0 (81 atoms): 80 s on 8 vCPUs (Intel Xeon).", "RPBE single points that steer the search in the DFT code, 3 runs (81 atoms): 22 to 38 s each on one H100.", "search for sites and paths on the learned potential PET-OMat-S v1.0.0, corrected to the DFT points so far, 2 runs (81 atoms): 161 to 231 s each on 8 vCPUs (AMD EPYC, Intel Xeon).", "RPBE points that settle a minimum, and its search for lower states, in the DFT code, 2 runs (81 atoms): 43 to 47 s each on one H100.", "RPBE points that settle a saddle, and its search for lower states, in the DFT code, 2 runs (81 atoms): 37 to 47 s each on one H100.", "RPBE single point of a clean slab, with the search for lower states, in the DFT code (80 atoms): 217 s on 16 vCPUs (AMD EPYC).", "RPBE states of a free atom in the DFT code (1 atoms): 17 s on 8 vCPUs (AMD EPYC).", "RPBE single points for the adatom's vibrations in the DFT code, 2 runs (81 atoms): 28 to 32 s each on one H100.", "r²SCAN+rVV10 single point of a clean slab, with the search for lower states, in the DFT code (80 atoms): 424 s on 16 vCPUs (AMD EPYC).", "r²SCAN+rVV10 states of a free atom in the DFT code (1 atoms): 64 s on 8 vCPUs (AMD EPYC).", "r²SCAN+rVV10 points that settle a minimum, and its search for lower states, in the DFT code (81 atoms): 55 s on one H100.", "r²SCAN+rVV10 points that settle a saddle, and its search for lower states, in the DFT code, 2 runs (81 atoms): 91 to 107 s each on one H100."]}